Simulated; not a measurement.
{"step": "Ta((CH3)3CNH)(NH2)* → Ta((CH3)3CNH)(NH)* + H*", "face": "ε-TaN(10-11)", "about": "Part of a network of reactions for the thermal atomic layer deposition of TaN on itself. The slab was cut from the crystal at rev-vdW-DF2's lattice (a = 5.210, c = 2.913 Å), and is 9.2 Å thick, with its lowest 58% of atoms held and N outermost. In rev-vdW-DF2 it had the lowest surface energy of 12 endings with the film's own formula, of 4 low-index faces that aren't polar, each in its smallest cell. In rev-vdW-DF2's tests of this slab with Cl, CO and an adatom, a finer k-mesh than the energies' moved an energy of adsorption by up to 0.02 eV (0.7%), a wider cell (where the site was the same) by 0.006 eV (0.3%), and more held layers by 0.03 eV (1.1%), where the percentages are of those energies' mean size. Vibrations are taken on a rigid slab, so by the reduced mass the stretch of a bond to one of its N, other than H's, can be a quarter or more too low. The film is taken to be this form of the crystal, though it may grow in another, or be amorphous.", "method": "Plane-wave PAW DFT in our DFT code. rev-vdW-DF2 made the structures and vibrations, from starts that learned potentials proposed, and r²SCAN+rVV10, optB88-vdW and RPBE are single points on those structures. optB88-vdW is close kin to rev-vdW-DF2, so their agreement shows little, and RPBE has no dispersion, so it binds large fragments too weakly. A star marks what is adsorbed. Each fragment is alone in its cell on a clean face, where a film that grows is crowded and rough. Energies are electronic, with no zero-point energy unless they say so. The slab is Ta48N48, with its lowest 56 atoms held, in a cell of 1.12 nm² by 27.5 Å, with a dipole correction. Its k-mesh is 2×2 shifted for structures and 3×3 shifted for energies, which are extrapolated from a Gaussian smearing of 0.2 eV. Each energy had a search for lower electronic states. rev-vdW-DF2's also tested for a magnet, and the other methods have spin only where it found one. Wavenumbers are with the slab held still, so by the reduced mass the stretch of a bond to one of its atoms is too low, by up to about half where that atom is much the lighter. Reactants and products are each at their lowest found, and apart, from runs that aren't among those timed here. Atoms count as bonded within 1.22 times the sum of their covalent radii plus 0.1 Å, and hollows of different stacking aren't told apart.", "search": "The learned potential PET-MAD began 18 scans and 40 guesses with the bonds half made, and refined the lowest, which it also tried at 24 other places. Another learned potential climbed from 32 copies of the lowest tops. DFT tried 3 of the lowest paths, and a lower one may exist. Moves between sites and conformers are taken to be faster than the step. One calculator jumped between all these structures, which is the likely cause of any warning on its trajectory's energy.", "known_errors": ["Against 15 barriers of small molecules on Ru, Rh, Ir and NiAl, derived from measurements (three are those of functionals that match molecular beams, one of them RPBE), the mean absolute error was 0.41 eV (46% of the mean size) in rev-vdW-DF2, 0.50 (55%) in r²SCAN+rVV10, 0.35 (39%) in optB88-vdW and 0.16 (18%) in RPBE. On average rev-vdW-DF2 put the 7 from the gas 0.56 eV (77%) too low, the 5 splittings on the surface 0.29 eV (31%) too low and the 3 recombinations 0.28 eV (22%) too high. In rev-vdW-DF2, 29 differences between them of over 0.2 eV (0.87 on average) were 58% off, and 86% had the right sign. So rev-vdW-DF2 missed our pass mark (0.2 eV and 25%, with differences under 50% off and 85% right in sign). RPBE met it. Trends between faces are barely tested. No measured case had a halogen, a precursor or a large ligand, or was on Mo or a silicide.", "In all 26 whole reactions that were checked against tabulated enthalpies (of metal halides, carbonyls and RuO₄), all four methods put the way from the gaseous precursor to the film too far uphill, by a mean 1.6 to 1.9 eV a molecule (47% to 57% of the mean size). Their spread doesn't show this error, and how it's shared among the steps is unknown.", "A random 162 steps were searched again on PET-MAD alone, about three times as hard and from another seed. In rev-vdW-DF2 its top was over 0.1 eV lower (about 14% of a typical barrier) in 24, and that much higher in 11. Only 10 of the lower ones were converged saddles that lead to the products, and those were at most 0.5 eV lower.", "As a test of the program alone, VASP made r²SCAN+rVV10 single points on the same structures for 1099 steps of smaller fragments without spin. Its barriers differed from our DFT code's by a mean 0.004 eV (0.6% of their mean size), and by at most 0.03."], "outcome": "The top is a saddle that was converged on DFT's forces, with a negative curvature along its mode. DFT relaxations from its two sides gave the structures before and after it. Those could stop at 0.05 eV/Å, so either may be a shelf and no true minimum.", "top_above_the_reactants_eV": {"rev-vdW-DF2": 0.99, "r²SCAN+rVV10": 1.01, "optB88-vdW": 1.08, "RPBE": 0.96, "range": "0.12 eV, 12% of their mean size (0.09 eV without RPBE)"}, "reaction_energy_eV": {"rev-vdW-DF2": -0.91, "r²SCAN+rVV10": -1.0, "optB88-vdW": -0.97, "RPBE": -0.88, "range": "0.12 eV, 13% of their mean size (0.09 eV without RPBE)", "signs": "agree"}, "rates": {"about": "By transition-state theory, at kT/h over the highest in free energy of the top and the two sides, with no tunnelling, diffusion or count of equivalent paths. Where two fragments meet, a constant is per site, and is to be multiplied by both coverages. The adsorbate's atoms vibrate harmonically on a rigid slab, with imaginary modes and those under 50 cm⁻¹ raised to that, which understates the entropy of what is loosely bound.", "°C": [200, 300, 400], "forward": {"rev-vdW-DF2_zero_point_change_to_the_top_eV": -0.22, "rev-vdW-DF2_prefactor_over_the_top_at_300_°C_per_s": "3.7e+13", "log10_rate_constant_per_s": {"rev-vdW-DF2": [5.3, 6.8, 7.9], "r²SCAN+rVV10": [5.0, 6.6, 7.7], "optB88-vdW": [4.4, 6.0, 7.3], "RPBE": [5.6, 7.1, 8.1], "range": [1.2, 1.1, 0.8], "range_without_RPBE": [0.9, 0.8, 0.6]}}, "backward": {"rev-vdW-DF2_zero_point_change_to_the_top_eV": -0.1, "rev-vdW-DF2_prefactor_over_the_top_at_300_°C_per_s": "1.2e+13", "log10_rate_constant_per_s": {"rev-vdW-DF2": [-6.2, -2.8, -0.4], "r²SCAN+rVV10": [-7.3, -3.7, -1.1], "optB88-vdW": [-7.7, -4.0, -1.4], "RPBE": [-5.5, -2.2, 0.1], "range": [2.2, 1.8, 1.5], "range_without_RPBE": [1.5, 1.2, 1.0]}}}, "in_rev-vdW-DF2": {"apart": {"Ta((CH3)3CNH)(NH2)*": "Ta to 1 N and 4 Ta; N to 1 Ta (×2)", "Ta((CH3)3CNH)(NH)*": "Ta to 1 N and 4 Ta; N to 1 Ta (×2)", "H*": "H to 2 Ta"}, "along_the_path": {"before": {"eV_against_the_top_on_the_structures_mesh": -0.85, "parting_N17–H19_Å": 1.03, "bonded": "Ta to 2 N and 4 Ta; N to 1 Ta"}, "top": {"eV_against_the_top_on_the_structures_mesh": 0.0, "parting_N17–H19_Å": 1.42, "bonded": "Ta to 2 N and 4 Ta; N to 1 Ta; H to 2 Ta"}, "after": {"eV_against_the_top_on_the_structures_mesh": -1.25, "parting_N17–H19_Å": 3.15, "bonded": "Ta to 2 N and 4 Ta; C to 1 Ta; N to 1 Ta; H to 2 Ta"}}, "at_the_top": {"bonds_to_the_slab_Å": {"Ta1–N(s)": [2.09, 2.13], "Ta1–Ta(s)": [2.78, 3.13, 3.29, 3.3], "N17–Ta(s)": [2.16], "H19–Ta(s)": [2.12, 2.24]}, "own_bonds_Å": {"C2–C6": 1.54, "C6–C7": 1.54, "C6–C11": 1.54, "Ta1–N15": 1.99, "C6–N15": 1.47, "Ta1–N17": 2.03}, "bader_charge_e": 0.14, "bader_charges_e": {"Ta1": 1.74, "C2": 0.02, "C6": 0.39, "C7": -0.05, "C11": 0.02, "N15": -1.19, "N17": -1.29}, "work_function_eV": {"clean": 4.28, "with_it": 3.33}, "d_band_centre_of_the_bonded_atoms_when_clean_eV": 0.95, "largest_move_of_a_slab_atom_Å": 0.12, "wavenumbers_cm-1": "1302i 26 48 82 93 104 130 158 181 213 238 253 285 293 320 359 394 454 462 509 539 595 642 762 769 882 889 898 960 971 988 1036 1137 1152 1174 1218 1284 1320 1343 1365 1400 1426 1433 1442 1451 1481 2692 2925 2935 2946 2993 2999 3006 3013 3018 3237 3404", "structure_Å": "Ta1 0.00 0.00 1.07; C2 -1.98 1.65 4.58; H3 -2.88 2.11 5.01; H4 -1.59 0.92 5.31; H5 -1.22 2.43 4.43; C6 -2.30 0.96 3.25; C7 -2.85 2.02 2.27; H8 -3.72 2.53 2.70; H9 -3.21 1.47 1.36; H10 -2.07 2.76 2.04; C11 -3.37 -0.13 3.45; H12 -4.31 0.30 3.85; H13 -3.60 -0.62 2.49; H14 -3.02 -0.89 4.16; N15 -1.08 0.34 2.72; H16 -0.64 -0.19 3.49; N17 1.85 0.77 1.35; H18 2.41 0.98 2.19; H19 2.19 1.83 0.47; Ta(s) -1.43 0.01 -1.31; Ta(s) 0.56 -2.62 -0.85; Ta(s) 0.55 2.61 -0.85; N(s) 0.63 0.55 -0.89; Ta(s) 2.72 0.01 -0.47; N(s) -0.97 -1.57 0.09"}}, "run_times": ["a search for a fragment's poses with the learned potential PET-MAD (115 atoms): 1,087 s on 16 vCPUs (AMD EPYC).", "a search for a step's saddles with the learned potential PET-MAD (115 atoms): 1,270 s on 16 vCPUs (Intel Xeon).", "rev-vdW-DF2 search for a saddle and its ends in our DFT code, with the learned potential PET-MAD choosing the steps, 2 runs (115 atoms): 1,331 to 1,951 s each on 16 vCPUs (AMD EPYC, Intel Xeon).", "rev-vdW-DF2 relaxation of a slab in our DFT code (96 atoms): 72 s on 16 vCPUs (AMD EPYC).", "rev-vdW-DF2 single point on a slab in our DFT code, with a search for lower electronic states, 3 runs (96 to 115 atoms): 88 to 810 s each on 16 vCPUs (AMD EPYC, Intel Xeon).", "r²SCAN+rVV10 single point on a slab in our DFT code, with a search for lower electronic states, 2 runs (96 to 115 atoms): 280 to 792 s each on 16 vCPUs (AMD EPYC, Intel Xeon).", "optB88-vdW single point on a slab in our DFT code, with a search for lower electronic states, 2 runs (96 to 115 atoms): 127 to 149 s each on 16 vCPUs (AMD EPYC, Intel Xeon).", "RPBE single point on a slab in our DFT code, with a search for lower electronic states, 2 runs (96 to 115 atoms): 103 to 209 s each on 16 vCPUs (Intel Xeon).", "searches for saddles and their ends with a learned potential, and not DFT (115 atoms): 28 s on one shared H100.", "rev-vdW-DF2 force constants of an adsorbate by finite differences in our DFT code, 4 runs (115 atoms): 1,011 to 1,683 s each on 16 vCPUs (AMD EPYC, Intel Xeon)."]}